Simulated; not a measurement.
{"formula": "BaCa2Bi2", "space_group": "P-3m1", "property": "Seebeck coefficient against doping and temperature", "of": {"carriers": "holes"}, "method": {"name": "Boltzmann equation at a constant relaxation time, on r²SCAN's bands with spin–orbit coupling and without rVV10", "program": "The DFT code and BoltzTraP2 26.3.1", "known_error": "In our only tests with gaps over 1 eV in r²SCAN, on three oxides and TiCoSb, whose gaps reach 2.2 eV, it fell short of all 14 measured coefficients, typically by a third. Our checks add no k-points between the lines that a note describes, so a value can occasionally be off by several times what they show, above all where many bands cross near an edge, as in a supercell."}, "notes": ["Each mass is that of one parabolic band with as many holes and the same conductivity or Seebeck coefficient. Those are of the holes alone, and count the undoped crystal's own among them.", "The values without an axis are for grains of all orientations side by side.", "While one sign of carrier conducts, the coefficient depends on how the relaxation time changes with energy, and not on its length. The second set of values has scattering in proportion to the density of states, which in doped crystals missed measurements by more, nearly always falling short, and sometimes had the wrong sign.", "Doping only moves the Fermi level in the static crystal's bands, which is crude at 10²¹ per cm³. Phonon drag and polarons are left out, and whether the crystal can be so doped or so heated isn't calculated.", "The remaining notes are on the crystal's structure and ground state.", "Without spin–orbit coupling, the gap in r²SCAN+rVV10 of a compound of Pb, Bi or Po can be far wider than the real one, as it is in PbTe and Bi₂Te₃.", "With spin–orbit coupling a gap in r²SCAN+rVV10 is usually too narrow, so it needn't be nearer the real one than the gap without."], "caution": "Some of these results are doubtful; see the notes after them.", "structure": {"cell": {"a": 5.243, "c": 8.428}, "sites": [["Ba", "1a", 0, 0, 0], ["Ca", "2d", "1/3", "2/3", 0.3631], ["Bi", "2d", "1/3", "2/3", 0.7525]], "relaxed_in": "r²SCAN+rVV10", "starting_structure": "a calculated one from the Open Quantum Materials Database"}, "values": {"net_doping_per_cm3": [1e+18, 1e+19, 1e+20, 1e+21], "seebeck_coefficient_microvolt_per_K": {"300 K": [478, 289, 145, 76], "600 K": [644, 448, 265, 128], "900 K": [435, 522, 333, 160]}, "seebeck_coefficient_with_scattering_by_density_of_states_microvolt_per_K": {"300 K": [374, 183, 35, 17], "600 K": [512, 315, 133, 39], "900 K": [330, 397, 210, 72]}, "seebeck_coefficient_by_axis_microvolt_per_K": {"a": {"300 K": [533, 346, 201, 84], "600 K": [694, 497, 307, 139], "900 K": [397, 549, 358, 170]}, "c": {"300 K": [451, 259, 101, 56], "600 K": [588, 391, 209, 99], "900 K": [511, 476, 287, 135]}}, "conductivity_over_relaxation_time_1e18_per_ohm_m_s": {"300 K": [0.036, 0.34, 2.5, 14], "600 K": [0.02, 0.2, 1.8, 13], "900 K": [0.019, 0.14, 1.4, 11]}, "conductivity_over_relaxation_time_by_axis_1e18_per_ohm_m_s": {"a": {"300 K": [0.018, 0.17, 1.7, 15], "600 K": [0.016, 0.16, 1.5, 14], "900 K": [0.019, 0.14, 1.4, 12]}, "c": {"300 K": [0.072, 0.67, 4.2, 11], "600 K": [0.028, 0.27, 2.3, 11], "900 K": [0.019, 0.16, 1.5, 9.5]}}, "undoped_seebeck_coefficient_microvolt_per_K": {"600 K": -442, "900 K": -385}, "undoped_seebeck_coefficient_with_scattering_by_density_of_states_microvolt_per_K": {"600 K": -293, "900 K": -391}, "undoped_seebeck_coefficient_by_axis_microvolt_per_K": {"a": {"600 K": -611, "900 K": -447}, "c": {"600 K": 4, "900 K": -185}}, "undoped_conductivity_over_relaxation_time_1e18_per_ohm_m_s": {"600 K": 0.00027, "900 K": 0.017}, "undoped_conductivity_over_relaxation_time_by_axis_1e18_per_ohm_m_s": {"a": {"600 K": 0.00029, "900 K": 0.019}, "c": {"600 K": 0.00022, "900 K": 0.012}}, "undoped_carriers_of_each_sign_per_cm3": {"600 K": 4000000000000000.0, "900 K": 2.8e+17}, "fermi_level_below_the_valence_band_top_eV": {"300 K": [-0.08, -0.01, 0.06, 0.19], "600 K": [-0.24, -0.12, 0.0, 0.16], "900 K": [-0.44, -0.26, -0.08, 0.13]}, "conductivity_mass_in_electron_masses": {"300 K": [0.79, 0.83, 1.1, 2.0], "600 K": [1.4, 1.4, 1.6, 2.2], "900 K": [1.9, 2.0, 2.0, 2.5]}, "seebeck_mass_in_electron_masses": {"300 K": [0.89, 0.93, 1.3, 2.6], "600 K": [1.6, 1.6, 1.8, 2.5], "900 K": [2.0, 2.0, 2.0, 2.2]}, "highest_power_factor_over_relaxation_time_1e10_W_per_m_K2_s": {"300 K": 8.1, "600 K": 21, "900 K": 30}, "doping_at_that_power_factor_per_cm3": {"300 K": 1e+21, "600 K": 1e+21, "900 K": 1e+21}, "seebeck_coefficient_at_that_power_factor_microvolt_per_K": {"300 K": 76, "600 K": 128, "900 K": 163}, "with_a_coefficient_of_at_least_100_microvolt_per_K": {"highest_power_factor_over_relaxation_time_1e10_W_per_m_K2_s": {"300 K": 6.3}, "doping_at_that_power_factor_per_cm3": {"300 K": 3e+20}, "seebeck_coefficient_at_that_power_factor_microvolt_per_K": {"300 K": 100}}, "gap_of_these_bands_eV": 1.06}, "ground_state": {"method": "r²SCAN+rVV10", "program": "dft", "energy_above_hull_meV_per_atom": 0, "magnetic_order": "none"}, "notes_on_the_results": {"notes": ["The undoped crystal's own electrons and holes change the coefficient by 10 μV/K or more up to 10¹⁸ per cm³ at 900 K, and the second set's often at heavier doping and lower temperature too. Those values hang on the gap, and on giving electrons and holes the same relaxation time. r²SCAN usually makes a gap too narrow. HSE06 gives these bands a gap of 1.18 eV.", "The bands have a gap of 1.06 eV, against a gap of 1.44 eV without spin–orbit coupling.", "Within 0.3 eV of their top, the valence bands have maxima at Γ (one valley), at A (one valley, 0.08 eV lower) and at Γ (one valley, 0.17 eV lower). Valleys with a barrier of under 15 meV between them count as one. Where two bands cross, the interpolation can make the crossing look like a valley.", "The sums count the calculated bands' states within 1.2 eV of the band edges, with BoltzTraP2's limit on the Fermi function's argument (fd._FD_XMAX) set to 60. For the second set, our script finds the mean squared velocity at each energy in bins of 0.005 meV, on up to eight randomly shifted k-meshes.", "BoltzTraP2 interpolated the bands from 252 k-points that symmetry leaves distinct, and misses further points near the edges by about 3 meV. The crystal's lattice planes lie up to 8.4 Å apart, so each k-point near a band edge was put on a line of 20 across the zone, at right angles to those planes. As a check, the sums were repeated with lines of half as many, and with a Fourier series that is smoother from one line to the next, each time with other random shifts. That changes the given tables of Seebeck coefficients and conductivities by 3% or less, with a coefficient's size taken as at least 86 μV/K and at most 500.", "The undoped values hang on the gap, and the coefficient above all on the assumption that electrons and holes have the same relaxation time. At 600 K they hold only for a perfect crystal, since a real one's defects can outnumber so few carriers. At 300 K so few carriers cross the gap that they aren't given.", "The highest power factor is sought among the dopings of 10¹⁷ to 10²¹ per cm³ that give the coefficient the carriers' own sign, and leave the Fermi level within 0.5 eV of the gap. At 300 and 600 K it is still rising at one of those limits. At 300 K its coefficient is under 100 μV/K in size, so the carriers' own conduction of heat would leave a poor thermoelectric."]}, "run_times": {"this_property": ["r²SCAN single point, 2 runs (5 atoms): 7 s (75 k-points) and 8 s (240 k-points) on 4 vCPUs (AMD EPYC).", "r²SCAN single point with band energies, 2 runs (5 atoms, 75 k-points): 7 s (bands at 9 k-points) and 11 s (bands at 38 k-points) on 4 vCPUs (AMD EPYC).", "r²SCAN+SOC single point with band energies, 3 runs (5 atoms, 75 k-points): from 6 s (bands at 31 k-points) to 13 s (bands at 62 k-points) on 16 vCPUs, summing to 30 s.", "r²SCAN+SOC single point with band energies (5 atoms, 75 k-points, bands at 177 k-points): 3.4 min on 4 vCPUs (Intel Xeon).", "BoltzTraP2, band interpolation and Boltzmann transport, 3 runs (5 atoms, 7 bands): from 19 s to 24 s (both of those: 252 irreducible k-points) on 4 vCPUs (AMD EPYC), summing to 63 s.", "BoltzTraP2, band interpolation and search for valleys (5 atoms, 7 bands, 81 irreducible k-points): 2 s on 4 vCPUs (AMD EPYC).", "Together these used 28 vCPU-minutes."]}}